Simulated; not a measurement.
{"formula": "Ca3CuAl3", "space_group": "C2/m", "property": "orbital make-up of the electronic states", "method": {"name": "r²SCAN, with Löwdin's projections of the states", "program": "our DFT code", "known_error": "In our tests on 61 crystals, our DFT code and VASP agreed within 0.05 eV on a centre and 1 point on a share nine times in ten, but another choice of orbitals often changes a share by 10 to 60% of itself, and typically moves a centre by 0.1 eV, or by 0.3 for an early metal's d and 0.7 for a metal's p."}, "notes": ["Our DFT code projects the states on free atoms' orbitals, made orthogonal by Löwdin's method, and our own script averages over energy, so counts and shares are approximate.", "A shell's centre is the mean energy of the middle 80% of its filled states, over all its element's atoms, and its marks are the means around their 10% and 90% points. Its count includes its share of the bonds, so a formally empty shell has one too.", "Energies are from the Fermi level, and states are counted down to −12 eV, or −17 for Al 3p. A shell may have gaps between its marks, so its centre is a mean and needn't be a level. Weight in a distant band can pull a mark far out, and the centre too.", "Densities of states are of both spins, and are converged to about 5%, except beside narrow peaks and in dips. Those at the Fermi level are averaged over about 0.1 eV, so beside a steep edge they take in its tail.", "The rest of the states lies in shells that aren't named, such as most elements' outer s, or in no orbital, as between the atoms. Most metals' empty p shells aren't projected on, so their neighbours' counts and shares take in part of that weight.", "The empty d shell of Ca is projected on for the shares, and not for the counts.", "The d shell of Ca is wide enough to take in part of the neighbours' states, so its weight at the Fermi level can be too high."], "structure": {"cell": {"a": 11.524, "b": 4.061, "c": 15.473, "beta": 107.53}, "sites": [["Ca", "4i", 0.0077, 0, 0.3874], ["Ca", "4i", 0.1195, 0, 0.9213], ["Ca", "4i", 0.2447, 0, 0.2373], ["Cu", "4i", 0.2894, 0, 0.6216], ["Al", "4i", 0.3065, 0, 0.4627], ["Al", "4i", 0.4044, 0, 0.9218], ["Al", "4i", 0.4666, 0, 0.7662]], "relaxed_in": "r²SCAN", "starting_structure": "a calculated one from the Alexandria database"}, "values": {"filled_shells": {"Cu 3d": {"electrons_per_atom": 9.8, "centre_eV": -3.35, "lower_mark_eV": -3.8, "upper_mark_eV": -2.8}, "Al 3p": {"electrons_per_atom": 2.9, "centre_eV": -1.86, "lower_mark_eV": -4.9, "upper_mark_eV": -0.3}}, "states_at_the_fermi_level_per_eV_per_atom": 0.64, "mean_states_per_eV_per_atom_in_ranges_from_the_fermi_level": {"−1.5 to 0 eV": 0.58, "−0.3 to 0 eV": 0.6, "0 to 0.3 eV": 0.61, "0 to 1.5 eV": 0.58}, "shares_at_the_fermi_level_percent": {"Al 3p": 51, "Ca 3d": 33, "Cu 3d": 3, "the rest": 13}, "states_at_the_fermi_level_per_eV_per_atom_of_its_element": {"Ca 3d": 0.5, "Cu 3d": 0.12, "Al 3p": 0.76}}, "ground_state": {"method": "r²SCAN", "program": "our DFT code", "energy_above_hull_meV_per_atom": 52, "magnetic_order": "none"}, "notes_on_the_results": {"notes": ["Within 1.5 eV of the Fermi level the density of states, per eV and atom and averaged over about 0.1 eV, is highest (0.78) at the upper end of that range. Within 1.5 eV of the Fermi level it is lowest (0.40) at +0.50 eV."]}, "run_times": {"this_property": ["Our DFT code, r²SCAN single point with density of states, 2 runs (14 atoms, 9×9×9 k-mesh, 17×17×17 k-mesh for the density of states): 2.9 to 3.5 min each on 16 vCPUs (AMD EPYC).", "Of these, the runs added for the analysis of the shells (methods run: r²SCAN) used 46 vCPU-minutes.", "Of these, the runs added for the analysis of the Fermi level (methods run: r²SCAN) used 57 vCPU-minutes.", "A calculation may also rest on runs that weren't added for it."]}}